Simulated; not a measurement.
{"formula": "YScHg", "space_group": "P2_1/m", "property": "magnetic ground state among collinear orders", "method": {"name": "r²SCAN", "program": "dft", "known_error": "On metals with no moment on V to Ni or in an f shell in our tests, it told rightly whether a magnet has a net moment or is an antiferromagnet in 4 of 7, gave moments to 7 of 18 that have no magnetic order, and made weak magnets' moments several times too large."}, "notes": ["The moments are spins alone, and a site's is that within a sphere whose radius is about 0.4 of its atom's shortest bond.", "A label such as Sc1 counts that element's sites, in the structure's order.", "The values with spin–orbit coupling rest on a further run, with no atom moved and the spins started along c. All the others leave it out.", "The polarisation is averaged over about 0.1 eV."], "caution": "Some of these results are doubtful; see the notes after them.", "values": {"magnetic_order": "ferromagnetic", "kind_of_order_is_decided_in_this_method": true, "net_moment_μB_per_formula_unit": 0.12, "magnetisation_T": 0.018, "site_moments_μB": {"Sc1": 0.14, "Sc3": 0.08}, "spin_polarisation_at_fermi_level_percent": 29, "with_spin_orbit": {"sizes_of_spin_moments_μB": {"Sc": {"from": 0.01, "to": 0.15}}, "net_spin_moment_μB_per_formula_unit": 0.14}, "without_it_on_the_same_k_points": {"sizes_of_spin_moments_μB": {"Sc": {"from": 0.01, "to": 0.15}}, "net_spin_moment_μB_per_formula_unit": 0.13}, "list_of_orders": [{"order": "parallel spins", "energy_meV_per_magnetic_atom": 0}, {"order": "no moments", "energy_meV_per_magnetic_atom": 10.9}]}, "structure": {"cell": {"a": 7.278, "b": 4.752, "c": 13.219, "beta": 90.2}, "sites": [["Y", "2e", 0.006, 0.25, 0.2927], ["Y", "2e", 0.5185, 0.25, 0.3709], ["Y", "2e", 0.6368, 0.25, 0.0827], ["Sc", "2e", 0.0264, 0.25, 0.9166], ["Sc", "2e", 0.1587, 0.25, 0.5428], ["Sc", "2e", 0.6621, 0.25, 0.7836], ["Hg", "2e", 0.2288, 0.25, 0.0975], ["Hg", "2e", 0.2762, 0.25, 0.7529], ["Hg", "2e", 0.7599, 0.25, 0.5701]], "relaxed_in": "r²SCAN", "starting_structure": "a calculated one from the Alexandria database"}, "ground_state": {"method": "r²SCAN", "program": "dft", "energy_above_hull_meV_per_atom": 26}, "notes_on_the_results": {"notes": ["By their coarse meshes of k-points, the list's energies can be several meV off.", "The crystal lies 26 meV per atom above another structure of this formula, one built by analogy with a form of ErYHg, in space group Pnma.", "DFT often gives a metal weak moments that the real one lacks, so this one's may not be real.", "This is the lowest state found from seven collinear starts. The list's distances and energies, per magnetic atom, are from rougher runs with fewer k-points, on the structure relaxed from parallel spins. With the two compared states relaxed and with the full k-points, the best other state lies 9.9 meV per magnetic atom higher. The atoms that count as magnetic here are 2/3 of the Sc."]}}